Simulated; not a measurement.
{"series": "H₂ through openings in monolayer 1H-MoS₂", "what_changes": "the opening", "about": "These values are gathered from the members' own records, and the series may have further members that aren't given here. A pair of members is compared in the methods that have both. The methods disagree on it if two put it in opposite orders, each by more than any stated margin, and it's otherwise too close to tell if one is within that margin. Signs are counted likewise. A percentage is null where the mean size is within the margin. Agreement between methods doesn't show that they're right.", "quantities": [{"quantity": "the highest saddle on the lowest way through that was found, over the free gas and the empty sheet (negative where it's no barrier to a molecule that comes from the gas), in eV", "methods_and_checks": ["Plane-wave PAW DFT in VASP 6.6.1, on a neutral, free-standing sheet. r²SCAN+rVV10 (in TaS₂ and NbS₂, rev-vdW-DF2) relaxed the minima and paths, which the learned potential PET-MAD-S 1.6 proposed, and the other functionals are single points at its structures. Energies are static, with no zero-point terms. This kind missed four of its five marks against measurements, in r²SCAN+rVV10, one of them only for want of two rates. The barriers out of bilayer silica's cage for Ar, Kr and Xe are 1% under, 11% over and 22% over those that we infer from release temperatures on Ru (Zhong et al., Adv. Funct. Mater. 29, 1806583), so their rise from Ar to Xe is 57% too steep. Ten wells on graphene are 19% deeper in all than values scaled from graphite's, and neon's twice as deep. Three wells' heights are within 4%. Of twelve measured limits on rates through perfect sheets, ten are met, and for two we have no rate. We found no measured barrier for a known vacancy, boundary or hole, so those are unchecked. The search can miss a lower path or minimum. Eight random cases were searched again, harder and from another seed: seven gave the same within 2 meV, and one a top 16% higher. In cells 1.8 times as large, three cases on graphene and h-BN had tops and wells within 7%. The other functionals are at the main one's lattice constant, so part of their spread is strain. In graphene and h-BN, RPBE gains about 0.8 eV for each Å by which the sheet's bonds lengthen in all, which can be most of a low barrier, and rev-vdW-DF2 a third of that. On the chalcogenides that turns the relaxations' noise into up to 0.01 eV, or all of helium's well. "], "members": [{"member": "O in place of one S of the upper face", "note": "There is no barrier to give, as the learned potential found no way on which the gas came through whole and left the sheet's atoms in their places. DFT didn't test that."}, {"member": "Re in place of one Mo", "note": "There is no barrier to give, as the learned potential found no way on which the gas came through whole and left the sheet's atoms in their places. DFT didn't test that."}, {"member": "a 21.8° tilt boundary of pentagons and heptagons, with S–S bonds", "note": "On the way one of the gas's own bonds stretches to 2.2 Å, and then forms again.", "r²SCAN+rVV10": 2.27, "HSE06+D3(BJ)": 2.11, "rev-vdW-DF2": 2.17, "RPBE+D3(0)": 2.2}, {"member": "no defect", "note": "In r²SCAN+rVV10 the cell's moment at the top isn't that of the empty sheet and the free gas, so the top and any rate assume that the spin changes freely on the way. The gas bonds to the opening on its way, so it may stay there, and block it or react further, instead of passing. On the way one of the gas's own bonds stretches to 4.3 Å, and then forms again. The search met a minimum in which the gas has broken, 2.86 eV over the free gas in r²SCAN+rVV10, which includes any change in the sheet's own form.", "r²SCAN+rVV10": 4.31, "HSE06+D3(BJ)": 4.06, "rev-vdW-DF2": 4.36, "RPBE+D3(0)": 4.34}, {"member": "one Mo vacancy", "note": "There is no barrier to give, as the learned potential found no way on which the gas came through whole and left the sheet's atoms in their places. DFT didn't test that. The search met a minimum in which the gas has broken, 1.02 eV under the free gas in r²SCAN+rVV10, which includes any change in the sheet's own form. The barrier to that wasn't calculated."}, {"member": "one S vacancy in the upper face", "note": "There is no barrier to give, as the learned potential found no way on which the gas came through whole and left the sheet's atoms in their places. DFT didn't test that. The search met a minimum in which the gas has broken, 0.26 eV under the free gas in r²SCAN+rVV10, which includes any change in the sheet's own form. The barrier to that wasn't calculated."}, {"member": "two S vacancies, one in each face and as close as they can be", "note": "The gas bonds to the opening on its way, so it may stay there, and block it or react further, instead of passing. On the way one of the gas's own bonds stretches to 2.1 Å, and then forms again. The search met a minimum in which the gas has broken, 0.73 eV under the free gas in r²SCAN+rVV10, which includes any change in the sheet's own form.", "r²SCAN+rVV10": 0.86, "HSE06+D3(BJ)": 0.75, "rev-vdW-DF2": 0.88, "RPBE+D3(0)": 0.89}, {"member": "two neighbouring S vacancies in the upper face", "note": "There is no barrier to give, as the learned potential found no way on which the gas came through whole and left the sheet's atoms in their places. DFT didn't test that. The search met a minimum in which the gas has broken, 0.89 eV under the free gas in r²SCAN+rVV10, which includes any change in the sheet's own form. The barrier to that wasn't calculated."}, {"member": "a vacancy of one Mo and three of its S neighbours (cut from the upper face)", "note": "There is no barrier to give, as the learned potential found no way on which the gas came through whole and left the sheet's atoms in their places. DFT didn't test that. The search met a minimum in which the gas has bonded to the sheet, 0.19 eV over the free gas in r²SCAN+rVV10, which includes any change in the sheet's own form. The barrier to that wasn't calculated."}, {"member": "a vacancy of one Mo and all its six S neighbours", "note": "The gas bonds to the opening on its way, so it may stay there, and block it or react further, instead of passing. On the way one of the gas's own bonds stretches to 2.1 Å, and then forms again. The search met a minimum in which the gas has broken, 2.29 eV under the free gas in r²SCAN+rVV10, which includes any change in the sheet's own form. ", "r²SCAN+rVV10": 0.155, "HSE06+D3(BJ)": 0.026, "rev-vdW-DF2": 0.148, "RPBE+D3(0)": 0.197}, {"member": "a hole of one ring (three Mo and three S columns)", "note": "There is no barrier to give, as no path gave a reliable top. On the quicker settings the roughly relaxed images of one rise to about -0.01 eV from the free gas, though they may have skipped a higher point, or lie over a lower way. No well is given, as the one that was found proved unreliable. The search met a minimum in which the gas has bonded to the sheet, 0.69 eV under the free gas in r²SCAN+rVV10, which includes any change in the sheet's own form. The barrier to that wasn't calculated. "}], "agreement": {"margin": 0.05, "all methods": {"on_each_member's_sign": {"agree": 3, "disagree": 0, "too_close_to_tell": 1}, "on_each_pair's_order": {"agree": 6, "disagree": 0}}, "HSE06+D3(BJ) against r²SCAN+rVV10": {"on_each_member's_sign": {"agree": 3, "disagree": 0, "too_close_to_tell": 1}, "on_each_pair's_order": {"agree": 6, "disagree": 0}, "mean_difference": -0.162, "mean_absolute_difference_as_percent_of_the_mean_size": 8.5, "mean_absolute_difference_in_changes_between_members_as_percent_of_their_mean_size": 3.3}, "rev-vdW-DF2 against r²SCAN+rVV10": {"on_each_member's_sign": {"agree": 4, "disagree": 0}, "on_each_pair's_order": {"agree": 6, "disagree": 0}, "mean_difference": -0.00925, "mean_absolute_difference_as_percent_of_the_mean_size": 2.3, "mean_absolute_difference_in_changes_between_members_as_percent_of_their_mean_size": 3.4}, "RPBE+D3(0) against r²SCAN+rVV10": {"on_each_member's_sign": {"agree": 4, "disagree": 0}, "on_each_pair's_order": {"agree": 6, "disagree": 0}, "mean_difference": 0.008, "mean_absolute_difference_as_percent_of_the_mean_size": 2.3, "mean_absolute_difference_in_changes_between_members_as_percent_of_their_mean_size": 2.4}}}, {"quantity": "the lowest unbonded minimum that was found at the opening before any hump of the way through, from above, over the free gas and the empty sheet (negative where it binds), in eV", "methods_and_checks": ["Plane-wave PAW DFT in VASP 6.6.1, on a neutral, free-standing sheet. r²SCAN+rVV10 (in TaS₂ and NbS₂, rev-vdW-DF2) relaxed the minima and paths, which the learned potential PET-MAD-S 1.6 proposed, and the other functionals are single points at its structures. Energies are static, with no zero-point terms. This kind missed four of its five marks against measurements, in r²SCAN+rVV10, one of them only for want of two rates. The barriers out of bilayer silica's cage for Ar, Kr and Xe are 1% under, 11% over and 22% over those that we infer from release temperatures on Ru (Zhong et al., Adv. Funct. Mater. 29, 1806583), so their rise from Ar to Xe is 57% too steep. Ten wells on graphene are 19% deeper in all than values scaled from graphite's, and neon's twice as deep. Three wells' heights are within 4%. Of twelve measured limits on rates through perfect sheets, ten are met, and for two we have no rate. We found no measured barrier for a known vacancy, boundary or hole, so those are unchecked. The search can miss a lower path or minimum. Eight random cases were searched again, harder and from another seed: seven gave the same within 2 meV, and one a top 16% higher. In cells 1.8 times as large, three cases on graphene and h-BN had tops and wells within 7%. The other functionals are at the main one's lattice constant, so part of their spread is strain. In graphene and h-BN, RPBE gains about 0.8 eV for each Å by which the sheet's bonds lengthen in all, which can be most of a low barrier, and rev-vdW-DF2 a third of that. On the chalcogenides that turns the relaxations' noise into up to 0.01 eV, or all of helium's well. "], "members": [{"member": "O in place of one S of the upper face", "r²SCAN+rVV10": -0.072, "HSE06+D3(BJ)": -0.107, "rev-vdW-DF2": -0.087, "RPBE+D3(0)": -0.096}, {"member": "Re in place of one Mo", "r²SCAN+rVV10": -0.035, "HSE06+D3(BJ)": -0.069, "rev-vdW-DF2": -0.045, "RPBE+D3(0)": -0.06}, {"member": "a 21.8° tilt boundary of pentagons and heptagons, with S–S bonds", "r²SCAN+rVV10": -0.05, "HSE06+D3(BJ)": -0.085, "rev-vdW-DF2": -0.062, "RPBE+D3(0)": -0.074}, {"member": "no defect", "r²SCAN+rVV10": -0.034, "HSE06+D3(BJ)": -0.071, "rev-vdW-DF2": -0.047, "RPBE+D3(0)": -0.057}, {"member": "one Mo vacancy", "r²SCAN+rVV10": -0.037, "HSE06+D3(BJ)": -0.072, "rev-vdW-DF2": -0.045, "RPBE+D3(0)": -0.056}, {"member": "one S vacancy in the upper face", "r²SCAN+rVV10": -0.066, "HSE06+D3(BJ)": -0.109, "rev-vdW-DF2": -0.07, "RPBE+D3(0)": -0.086}, {"member": "two S vacancies, one in each face and as close as they can be", "r²SCAN+rVV10": -0.064, "HSE06+D3(BJ)": -0.107, "rev-vdW-DF2": -0.069, "RPBE+D3(0)": -0.084}, {"member": "two neighbouring S vacancies in the upper face", "r²SCAN+rVV10": -0.06, "HSE06+D3(BJ)": -0.101, "rev-vdW-DF2": -0.066, "RPBE+D3(0)": -0.08}, {"member": "a vacancy of one Mo and three of its S neighbours (cut from the upper face)", "r²SCAN+rVV10": -0.065, "HSE06+D3(BJ)": -0.112, "rev-vdW-DF2": -0.067, "RPBE+D3(0)": -0.081}, {"member": "a vacancy of one Mo and all its six S neighbours", "r²SCAN+rVV10": -0.055, "HSE06+D3(BJ)": -0.091, "rev-vdW-DF2": -0.06, "RPBE+D3(0)": -0.075}, {"member": "a hole of one ring (three Mo and three S columns)"}], "agreement": {"margin": 0.02, "all methods": {"on_each_member's_sign": {"agree": 10, "disagree": 0}, "on_each_pair's_order": {"agree": 13, "disagree": 0, "too_close_to_tell": 32}}, "HSE06+D3(BJ) against r²SCAN+rVV10": {"on_each_member's_sign": {"agree": 10, "disagree": 0}, "on_each_pair's_order": {"agree": 16, "disagree": 0, "too_close_to_tell": 29}, "mean_difference": -0.0386, "mean_absolute_difference_as_percent_of_the_mean_size": 71.7, "mean_absolute_difference_in_changes_between_members_as_percent_of_their_mean_size": null}, "rev-vdW-DF2 against r²SCAN+rVV10": {"on_each_member's_sign": {"agree": 10, "disagree": 0}, "on_each_pair's_order": {"agree": 14, "disagree": 0, "too_close_to_tell": 31}, "mean_difference": -0.008, "mean_absolute_difference_as_percent_of_the_mean_size": 14.9, "mean_absolute_difference_in_changes_between_members_as_percent_of_their_mean_size": null}, "RPBE+D3(0) against r²SCAN+rVV10": {"on_each_member's_sign": {"agree": 10, "disagree": 0}, "on_each_pair's_order": {"agree": 15, "disagree": 0, "too_close_to_tell": 30}, "mean_difference": -0.0211, "mean_absolute_difference_as_percent_of_the_mean_size": 39.2, "mean_absolute_difference_in_changes_between_members_as_percent_of_their_mean_size": null}}}]}